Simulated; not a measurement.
{"title": "Later ligand exchange, on amorphous SiO₂ with 4.1 OH per nm²: first CoCp₂ binds at O–H and loses Cp as CpH; and in this step the grafted group loses Cp as CpH to another O–H", "sort": "later ligand exchange", "process": "Steps of this sort occur in a precursor's half-cycle of atomic layer deposition. These molecules and this surface are one of many combinations that were calculated for comparison, and need not be a working process.", "equation": "O–H* + O–Co(C₅H₅)* → (O)₂Co* + CpH", "notation": "A star marks what is bound to the surface. The atoms before a grafted atom count the surface's hydrogens that its ligands have taken, and it may be bonded to more. Cp is cyclopentadienyl.", "surface": "amorphous SiO₂ with 4.1 OH per nm², carrying the product of O–H* + CoCp₂ → O–Co(C₅H₅)* + CpH. Its Co atom is bonded to one O and one OH of the face's own", "molecules": ["CoCp₂, bis(cyclopentadienyl)cobalt", "CpH, cyclopentadiene"], "series": [{"series": "on several surfaces: first CoCp₂ binds at X–H and loses Cp as CpH; and in this step the grafted group loses Cp as CpH to another X–H", "what_changes": "the surface", "here": "amorphous SiO₂ with 4.1 OH per nm²"}, {"series": "on amorphous SiO₂ with 4.1 OH per nm²: first M(C₅H₅)₂ binds at O–H and loses Cp as CpH; and in this step the grafted group loses Cp as CpH to another O–H", "what_changes": "the central atom M", "here": "Co"}, {"series": "on amorphous SiO₂ with 4.1 OH per nm²: first CoL₂ binds at O–H and loses L as HL; and in this step the grafted group loses L as HL to another O–H", "what_changes": "the ligand L", "here": "Cp"}], "method": {"slab": "The slab was cut from a glass that the learned potential PET-MAD-S 1.6 quenched from the melt, and that r²SCAN+rVV10 relaxed to zero stress. Its lower part is held, and the cut bonds there are capped with H or OH. That potential chose which silanols to condense, and annealed the top, and r²SCAN+rVV10 then chose among several forms. This is one patch of 1.5 nm² of one glass, whose sites differ from each other and from other patches'. It has strained small rings, and hollows about 5 Å deep. The first exchange was kept to silanols with another Si's within 3.2 Å, so that a second is in reach. For this record DFT relaxed all but the 34 held atoms of the slab's 111 (CoSi₂₉C₅H₁₆O₆₀), in a periodic cell of 12.05 by 12.04 Å at 91° (1.45 nm²) that is 25 Å high.", "dft": "Plane-wave PAW DFT in our DFT code, with a cutoff of 540 eV (around which the plane waves fade out), the Γ point alone, Gaussian smearing of 0.01 eV and a dipole correction. Each gas is one molecule in a box, at the same cutoff. Structures were converged on r²SCAN+rVV10's own forces, to 0.03 eV/Å unless a doubt says otherwise, by our optimiser, in which a learned potential only chooses the next point. Each energy is then a single point with a search for lower electronic states, magnetic ones included. The values in HSE06-D3(BJ), rev-vdW-DF2, RPBE and ωB97M-V are such single points on r²SCAN+rVV10's structures, and not those methods' own minima or saddles. RPBE has no dispersion term, so can put a state that dispersion binds, as it does a large adsorbed molecule, far too high.", "search": "Paths were searched with the potential PET-MAD (PET-MAD-S 1.6, learned from r²SCAN without spin), with D3(BJ) added. From 10 choices of reacting atoms it relaxed 202 poses with the bonds half made, tried to climb from 32 of them to saddles, and drove the bonds from 20 other starts, and found 51 paths, repeats included. The choices were of these sorts: at an OH bonded to one Co and one Si, with that group's own hydrogen; at an OH bonded to one Si, with that group's own hydrogen; at an OH bonded to one Co and one Si, with the proton of a neighbour, an OH bonded to one Si. A second learned potential made 180 further searches for saddles. The path that is given began as the second potential's proposal. 10 of the lowest paths were then tried in DFT. The record gives one that runs downhill from the gas if there is one, and otherwise the lowest, preferring those without side reactions. Each saddle has a negative curvature in DFT, and was followed down on both sides. A lower path, or another reaction altogether, may exist.", "zero_point_terms": "They are harmonic, from the vibrations of 14 atoms at and around the reacting bonds, with all the others held. Each is for r²SCAN+rVV10's own states, and needn't suit a method whose value is between others.", "warnings": "The optimiser's points go through the program's interface for dynamics, which can warn of a trajectory's energy whenever the search jumps to an unrelated structure. A real change of electronic state at a given structure shows against its single point, and is then listed as a doubt."}, "known_errors": ["This sort of step missed our check against measurements. Against 4 measured apparent activation energies, of silanes with silica's OH and of water with Al–CH₃, with zero-point terms added, r²SCAN+rVV10 was off by 0.27 eV on average (31% of their mean size), and too low in 2. On the same structures the error was 0.26 eV (30%) in HSE06-D3(BJ), 0.28 eV (33%) in rev-vdW-DF2, 0.48 eV (56%) in RPBE. Of 5 differences over 0.3 eV between those cases, r²SCAN+rVV10 had the right sign in 3, and was off by 0.45 eV (55%) on average. One reference was measured in supercritical CO₂, and one is our slope through two measured rates. No barrier of a metal precursor, or on a nitride, was checked. As a rough test of energies, one molecule's ligand exchanges in r²SCAN+rVV10 released this share of a whole cycle's measured heat, which includes the film's condensation: 72% for Al₂O₃.", "In 97 random steps of this kind, searched with one potential, a second search with twice the tries found a path more than 0.1 eV lower, or one with no barrier, in 16, where barriers averaged 0.9 eV. Three slower ones hadn't ended, and neither search can find a mechanism that wasn't among its routes.", "On our structures, mostly of non-metals, VASP's single points repeated 133 of r²SCAN+rVV10's barriers to 0.008 eV on average (1% of their mean size), and 159 reaction energies to 0.012 eV (1%). A finer k-mesh moved such values by under 0.01 eV on average (under 1%), and by 0.17 eV at most.", "Energies are electronic ones, extrapolated to no smearing, with no zero-point, thermal or entropy terms and no spin–orbit coupling. They hold for this slab and coverage, and the slab's size wasn't varied for this case."], "doubts": ["Some of these results are doubtful; see the notes after them."], "reacting_bonds": {"site_and_mechanism": "at an OH bonded to one Co and one Si, with that group's own hydrogen", "bonds_to_form": ["H97–C103"], "bonds_to_break": ["O96–H97"], "bonds_free_to_break_or_stay": ["Co101–C102", "Co101–C103", "Co101–C104", "Co101–C105", "Co101–C106"]}, "outcome": "One saddle was found on the path. The path's largest rise is from the surface before the step to the products apart.", "values": [{"quantity": "barrier", "definition": "The energy of the saddle less that of the surface before the step. The path itself starts 0.13 eV above the latter, and no barrier between those two was calculated.", "eV": {"r²SCAN+rVV10": 1.08, "HSE06-D3(BJ)": 0.75, "rev-vdW-DF2": 1.5, "RPBE": 1.44, "ωB97M-V": 0.95}, "agreement": "The slab's 4 methods with dispersion span 0.75 eV, or 69% of r²SCAN+rVV10's value.", "zero_point_term_to_add_eV": {"r²SCAN+rVV10": -0.15}}, {"quantity": "reverse barrier", "definition": "The energy of the saddle less that of the path's end.", "eV": {"r²SCAN+rVV10": 0.58, "HSE06-D3(BJ)": 0.45, "rev-vdW-DF2": 0.63, "RPBE": 0.68, "ωB97M-V": 0.58}, "agreement": "The slab's 4 methods with dispersion span 0.18 eV, or 31% of r²SCAN+rVV10's value.", "zero_point_term_to_add_eV": {"r²SCAN+rVV10": -0.13}}, {"quantity": "largest rise", "definition": "Each method's own largest rise from one state to a later one, between the reactants and the products, among the states that it calculated. In r²SCAN+rVV10 it's from the surface before the step to the products apart.", "eV": null, "withheld_because": ["It ends at this path's own product, which lies well above the lowest."]}, {"quantity": "reaction energy", "definition": "The energy of the products apart less that of the surface before the step. It's negative where the step releases energy. The surface after was relaxed from this path's end, and may not be in its lowest form.", "eV": {"r²SCAN+rVV10": 1.83, "HSE06-D3(BJ)": 1.47, "rev-vdW-DF2": 2.13, "RPBE": 1.07, "ωB97M-V": 1.49}, "agreement": "The slab's 4 methods with dispersion agree on the sign, and span 0.66 eV, or 36% of r²SCAN+rVV10's value. RPBE, without dispersion, has the same sign as r²SCAN+rVV10.", "zero_point_term_to_add_eV": {"r²SCAN+rVV10": -0.06}}, {"quantity": "reaction energy to the lowest product found", "definition": "The same equation's energy, to the lowest product found, which DFT relaxed from a like state that this or another case had reached on the same face. This case's series take this value. In it O96 is bonded to H100, Si72 and Co101; Co101 is bonded to O99, O98 and O96.", "eV": {"r²SCAN+rVV10": 1.45, "HSE06-D3(BJ)": 1.04, "rev-vdW-DF2": 1.89, "RPBE": 1.08, "ωB97M-V": 1.05}, "agreement": "The slab's 4 methods with dispersion agree on the sign, and span 0.85 eV, or 59% of r²SCAN+rVV10's value. RPBE, without dispersion, has the same sign as r²SCAN+rVV10."}, {"quantity": "reaction energy before anything leaves", "definition": "The energy of the path's end less that of the surface before the step.", "eV": {"r²SCAN+rVV10": 0.5, "HSE06-D3(BJ)": 0.3, "rev-vdW-DF2": 0.87, "RPBE": 0.76, "ωB97M-V": 0.37}, "agreement": "The slab's 4 methods with dispersion agree on the sign, and span 0.57 eV, or 114% of r²SCAN+rVV10's value. RPBE, without dispersion, has the same sign as r²SCAN+rVV10.", "zero_point_term_to_add_eV": {"r²SCAN+rVV10": -0.02}}, {"quantity": "desorption energy of what leaves", "definition": "The energy of the products apart less that of the path's end. It includes the surface's relaxation afterwards, and no barrier to it was searched for.", "eV": {"r²SCAN+rVV10": 1.33, "HSE06-D3(BJ)": 1.16, "rev-vdW-DF2": 1.26, "RPBE": 0.3, "ωB97M-V": 1.12}, "agreement": "The slab's 4 methods with dispersion agree on the sign, and span 0.21 eV, or 16% of r²SCAN+rVV10's value. RPBE, without dispersion, has the same sign as r²SCAN+rVV10.", "zero_point_term_to_add_eV": {"r²SCAN+rVV10": -0.04}}], "rate_constants": {"about": "log₁₀ of rates in s⁻¹ over one saddle at one site, by harmonic transition-state theory. Each takes its method's energies, and r²SCAN+rVV10's quantum vibrations of the atoms that the zero-point terms cover, with those under 50 cm⁻¹ raised to that. The spread is that of the methods with dispersion. It isn't the whole error, since tunnelling, other paths, anharmonic motion and the other atoms' entropy are left out. None is given where a barrier is too low for the theory, or from a molecule that the method binds by under 3kT. They haven't been checked against measurements, and aren't rates of growth or etching.", "tables": [{"of": "From the surface before the step over the saddle. The products lie above this saddle, so the whole step can be far slower.", "rates": [{"celsius": 100, "log10_per_second": {"r²SCAN+rVV10": 0.3, "HSE06-D3(BJ)": 4.6, "rev-vdW-DF2": -5.5, "RPBE": -4.7, "ωB97M-V": 2.0}, "spread_in_decades": 10.1}, {"celsius": 200, "log10_per_second": {"r²SCAN+rVV10": 3.0, "HSE06-D3(BJ)": 6.4, "rev-vdW-DF2": -1.6, "RPBE": -0.9, "ωB97M-V": 4.3}, "spread_in_decades": 8.0}, {"celsius": 300, "log10_per_second": {"r²SCAN+rVV10": 4.7, "HSE06-D3(BJ)": 7.6, "rev-vdW-DF2": 1.0, "RPBE": 1.5, "ωB97M-V": 5.8}, "spread_in_decades": 6.6}, {"celsius": 400, "log10_per_second": {"r²SCAN+rVV10": 6.0, "HSE06-D3(BJ)": 8.4, "rev-vdW-DF2": 2.8, "RPBE": 3.2, "ωB97M-V": 6.9}, "spread_in_decades": 5.6}]}, {"of": "Backwards from the path's end over the saddle. The molecule can desorb instead, so this doesn't rank gases by how readily they react.", "rates": [{"celsius": 100, "log10_per_second": {"r²SCAN+rVV10": 6.5, "HSE06-D3(BJ)": 8.2, "rev-vdW-DF2": 5.7, "RPBE": 5.0, "ωB97M-V": 6.4}, "spread_in_decades": 2.5}, {"celsius": 200, "log10_per_second": {"r²SCAN+rVV10": 7.8, "HSE06-D3(BJ)": 9.1, "rev-vdW-DF2": 7.1, "RPBE": 6.6, "ωB97M-V": 7.7}, "spread_in_decades": 2.0}, {"celsius": 300, "log10_per_second": {"r²SCAN+rVV10": 8.6, "HSE06-D3(BJ)": 9.7, "rev-vdW-DF2": 8.1, "RPBE": 7.7, "ωB97M-V": 8.6}, "spread_in_decades": 1.6}, {"celsius": 400, "log10_per_second": {"r²SCAN+rVV10": 9.2, "HSE06-D3(BJ)": 10.2, "rev-vdW-DF2": 8.8, "RPBE": 8.4, "ωB97M-V": 9.2}, "spread_in_decades": 1.4}]}]}, "states": {"about": "All of these are r²SCAN+rVV10's, unless a key names another method. An atom's number is its place in the cell, and a bonded neighbour is any atom within about 1.3 times the sum of the covalent radii, which at a saddle can be a mere contact. Energies count from the surface before the step, with any arriving gas far away. An imaginary wavenumber is from DFT's curvature along a direction that the optimiser's model gave, so its size is a lower limit. Atoms' moments are Hirshfeld's. A slab's gap and edges are those of the whole thin slab at its k-points, surface states and underside included, so they aren't the material's own. Where a molecule has no bound empty level, its LUMO is a state of its box. The dipole is the whole cell's, and is positive where its positive end is on top.", "in_order": [{"state": "the surface before the step", "is": "a minimum", "energy_eV": 0.0, "lengths_Å": {"H97–C103": 3.94, "O96–H97": 0.98, "Co101–C102": 2.05, "Co101–C103": 2.08, "Co101–C104": 2.07, "Co101–C105": 2.03, "Co101–C106": 2.08}, "bonded_neighbours_Å": {"O96": "H97 0.98, Si72 1.64, Co101 1.97", "H97": "O96 0.98", "Co101": "O98 1.90, O96 1.97, C105 2.03, C102 2.05, C104 2.07, C103 2.08, C106 2.08", "C102": "H107 1.08, C106 1.42, C103 1.44, Co101 2.05", "C103": "H108 1.08, C104 1.41, C102 1.44, Co101 2.08", "C104": "H109 1.08, C103 1.41, C105 1.44, Co101 2.07", "C105": "H110 1.08, C106 1.43, C104 1.44, Co101 2.03", "C106": "H111 1.08, C102 1.42, C105 1.43, Co101 2.08"}, "bader_charges_e": {"O96": -1.43, "H97": 0.65, "Co101": 0.98, "C102": -0.13, "C103": -0.12, "C104": -0.11, "C105": -0.14, "C106": -0.11}, "moments_muB": {"cell": 1.0, "Co101": 0.91}, "gap_eV": {"r²SCAN+rVV10": 1.86, "HSE06-D3(BJ)": 3.71}, "band_edges_from_the_vacuum_eV": {"r²SCAN+rVV10": {"highest_filled": -4.7, "lowest_empty": -2.84}, "HSE06-D3(BJ)": {"highest_filled": -5.65, "lowest_empty": -1.94}}, "dipole_e_Å": -0.35}, {"state": "the path's start", "is": "a minimum", "energy_eV": 0.13, "lengths_Å": {"H97–C103": 3.6, "O96–H97": 0.96, "Co101–C102": 2.24, "Co101–C103": 2.28, "Co101–C104": 2.22, "Co101–C105": 2.18, "Co101–C106": 2.19}}, {"state": "the saddle", "is": "a saddle", "energy_eV": 1.08, "lengths_Å": {"H97–C103": 1.32, "O96–H97": 1.36, "Co101–C102": 2.42, "Co101–C103": 2.5, "Co101–C104": 2.39, "Co101–C105": 2.19, "Co101–C106": 2.21}, "angles_deg": {"O96–H97–C103": 156, "Co101–C103–H97": 57}, "imaginary_wavenumber_per_cm": 1132, "bonded_neighbours_Å": {"O96": "Si72 1.61, Co101 1.94", "H97": "C103 1.32", "Co101": "O98 1.84, O96 1.94, C105 2.19, C106 2.21", "C102": "H107 1.08, C106 1.39, C103 1.46", "C103": "H108 1.09, H97 1.32, C102 1.46, C104 1.46", "C104": "H109 1.08, C105 1.39, C103 1.46", "C105": "H110 1.08, C104 1.39, C106 1.45, Co101 2.19", "C106": "H111 1.08, C102 1.39, C105 1.45, Co101 2.21"}, "bader_charges_e": {"O96": -1.46, "H97": 0.39, "Co101": 1.24, "C102": -0.1, "C103": -0.21, "C104": -0.09, "C105": -0.13, "C106": -0.15}, "moments_muB": {"cell": 3.0, "Co101": 2.52, "O98": 0.13}, "gap_eV": {"r²SCAN+rVV10": 2.07, "HSE06-D3(BJ)": 4.18}, "dipole_e_Å": -0.21}, {"state": "the path's end", "is": "a minimum", "energy_eV": 0.5, "lengths_Å": {"H97–C103": 1.09, "O96–H97": 2.71, "Co101–C102": 2.46, "Co101–C103": 2.6, "Co101–C104": 2.24, "Co101–C105": 2.15, "Co101–C106": 2.26}, "bonded_neighbours_Å": {"O96": "Si72 1.59, Co101 1.81", "H97": "C103 1.09", "Co101": "O96 1.81, O98 1.86, C105 2.15, C104 2.24, C106 2.26", "C102": "H107 1.08, C106 1.37, C103 1.50", "C103": "H97 1.09, H108 1.10, C102 1.50, C104 1.50", "C104": "H109 1.08, C105 1.38, C103 1.50, Co101 2.24", "C105": "H110 1.08, C104 1.38, C106 1.46, Co101 2.15", "C106": "H111 1.08, C102 1.37, C105 1.46, Co101 2.26"}, "bader_charges_e": {"O96": -1.47, "H97": 0.07, "Co101": 1.27, "C102": -0.1, "C103": 0.0, "C104": -0.1, "C105": -0.1, "C106": -0.1}, "moments_muB": {"cell": 3.0, "Co101": 2.47, "O96": 0.15, "O98": 0.15, "C102": 0.11}, "gap_eV": {"r²SCAN+rVV10": 1.54, "HSE06-D3(BJ)": 3.47}, "dipole_e_Å": 0.05}, {"state": "the surface after the step", "is": "a minimum", "bonded_neighbours_Å": {"O96": "Si72 1.62, Co101 1.74", "Co101": "O96 1.74, O98 1.75"}, "bader_charges_e": {"O96": -1.41, "Co101": 1.21}, "moments_muB": {"cell": 3.0, "Co101": 2.6, "O96": 0.19, "O98": 0.17}, "gap_eV": {"r²SCAN+rVV10": 1.59, "HSE06-D3(BJ)": 4.06}, "band_edges_from_the_vacuum_eV": {"r²SCAN+rVV10": {"highest_filled": -6.5, "lowest_empty": -4.91}, "HSE06-D3(BJ)": {"highest_filled": -7.66, "lowest_empty": -3.61}}, "dipole_e_Å": -0.17}, {"state": "the leaving gas", "is": "a molecule of C₅H₆", "lengths_Å": {"H97–C103": 1.1}, "bonded_neighbours_Å": {"H97": "C103 1.10", "C102": "H107 1.08, C106 1.35, C103 1.50", "C103": "H97 1.10, H108 1.10, C102 1.50, C104 1.50", "C104": "H109 1.08, C105 1.35, C103 1.50", "C105": "H110 1.08, C104 1.35, C106 1.46", "C106": "H111 1.08, C102 1.35, C105 1.46"}, "bader_charges_e": {"H97": 0.03, "C102": -0.05, "C103": 0.02, "C104": -0.05, "C105": -0.04, "C106": -0.04}, "homo_lumo_gap_eV": {"r²SCAN+rVV10": 4.15, "HSE06-D3(BJ)": 5.0}}]}, "structures": {"about": "Positions in Å of the reacting groups and the atoms that hold them, with the vacuum along +z. The slab is periodic in its plane, so two bonded atoms may be printed a cell apart. The minima and saddles are r²SCAN+rVV10's.", "the path's start": "Si72 8.50 6.65 14.69; O96 7.39 6.04 15.77; H97 7.66 6.18 16.69; O98 7.25 3.09 16.02; Co101 5.99 4.46 15.76; C102 4.07 5.31 16.55; C103 4.34 5.97 15.32; C104 4.40 5.00 14.29; C105 4.13 3.73 14.88; C106 3.93 3.92 16.27; H107 3.98 5.78 17.52; H108 4.53 7.03 15.20; H109 4.60 5.19 13.25; H110 4.10 2.79 14.35; H111 3.73 3.14 17.00", "the saddle": "Si72 8.44 6.66 14.69; O96 7.30 6.19 15.73; H97 6.00 6.55 15.53; O98 7.35 3.00 16.07; Co101 6.32 4.52 15.87; C102 4.40 5.72 16.74; C103 4.69 6.36 15.46; C104 4.57 5.31 14.46; C105 4.32 4.11 15.09; C106 4.22 4.36 16.52; H107 4.41 6.22 17.69; H108 4.41 7.39 15.25; H109 4.70 5.45 13.39; H110 4.20 3.14 14.62; H111 4.03 3.61 17.28", "the path's end": "Si72 8.39 6.62 14.72; O96 7.30 6.08 15.75; H97 4.74 6.90 16.03; O98 7.32 3.03 16.04; Co101 6.30 4.58 15.91; C102 4.13 5.01 16.97; C103 4.13 6.01 15.86; C104 4.54 5.19 14.67; C105 4.49 3.85 15.00; C106 4.26 3.75 16.44; H107 3.97 5.24 18.01; H108 3.10 6.37 15.69; H109 4.67 5.59 13.67; H110 4.59 3.01 14.33; H111 4.25 2.82 16.99"}, "notes_on_the_results": {"doubts": ["The total spin changes between the surface before the step and the path's start. The crossing between the spin states wasn't calculated, and may lie higher or slow the step.", "The program warned of the electronic state or energy of the path's start (changed spin)."]}, "run_times": ["search for the lowest product with the learned potential PET-MAD and D3(BJ), 2 runs (111 to 122 atoms): 813 to 971 s each on 16 vCPUs (AMD EPYC).", "first guesses at the step's saddles with the learned potential PET-MAD and D3(BJ), 2 runs (111 to 122 atoms): 677 to 857 s each on 16 vCPUs (AMD EPYC).", "relaxations with a learned potential, and not DFT, 2 runs (100 to 111 atoms): 10 to 56 s each on one shared H100.", "checks of the proposed structures with the learned potential PET-MAD and D3(BJ), 3 runs (111 to 122 atoms): 63 to 377 s each on 8 vCPUs (AMD EPYC, Intel Xeon).", "r²SCAN+rVV10 relaxation in our DFT code, with the learned potential PET-MAD choosing the steps, 12 runs (100 to 111 atoms): 56 to 545 s each on 16 vCPUs (AMD EPYC).", "r²SCAN+rVV10 single point in our DFT code, with a search for lower electronic states, 15 runs (100 to 111 atoms): 40 to 416 s each on 16 vCPUs (AMD EPYC, Intel Xeon).", "r²SCAN+rVV10 relaxation of a molecule in our DFT code, with the learned potential PET-MAD choosing the steps (21 atoms): 61 s on 16 vCPUs (AMD EPYC).", "r²SCAN+rVV10 single point of a molecule in our DFT code, with a search for lower electronic states (21 atoms): 43 s on 16 vCPUs (Intel Xeon).", "search for the step's paths with the learned potential PET-MAD and D3(BJ) (111 atoms): 4,683 s on 16 vCPUs (AMD EPYC).", "searches for saddles and their ends with a learned potential, and not DFT, 3 runs (111 atoms): 15 to 173 s each on one shared H100.", "turning groups about their bonds, with no energies: 2 s on 4 vCPUs (AMD EPYC).", "r²SCAN+rVV10 search for saddles and their ends in our DFT code, with the learned potential PET-MAD choosing the steps (111 atoms): 5,228 s on 16 vCPUs (AMD EPYC).", "r²SCAN+rVV10 relaxation of a molecule in our DFT code, with the learned potential PET-MAD choosing the steps, 2 runs (11 atoms): 30 to 43 s each on 8 vCPUs (AMD EPYC, Intel Xeon).", "r²SCAN+rVV10 single point of a molecule in our DFT code, with a search for lower electronic states, 2 runs (11 atoms): 63 to 71 s each on 8 vCPUs (AMD EPYC, Intel Xeon).", "rev-vdW-DF2 single point in our DFT code, with a search for lower electronic states, 2 runs (100 to 111 atoms): 56 to 130 s each on 16 vCPUs (AMD EPYC).", "RPBE single point in our DFT code, with a search for lower electronic states, 2 runs (100 to 111 atoms): 57 to 62 s each on 16 vCPUs (AMD EPYC).", "HSE06-D3(BJ) single point in our DFT code, with a search for lower electronic states (100 atoms): 22 s on one H100.", "ωB97M-V single point in our DFT code, with a search for lower electronic states (100 atoms): 62 s on one H100.", "rev-vdW-DF2 single point of a molecule in our DFT code, with a search for lower electronic states (11 atoms): 57 s on 8 vCPUs (Intel Xeon).", "RPBE single point of a molecule in our DFT code, with a search for lower electronic states (11 atoms): 38 s on 8 vCPUs (Intel Xeon).", "HSE06-D3(BJ) single point of a molecule in our DFT code, with a search for lower electronic states (11 atoms): 83 s on 8 vCPUs (Intel Xeon).", "ωB97M-V single point of a molecule in our DFT code, with a search for lower electronic states (11 atoms): 208 s on 8 vCPUs (Intel Xeon).", "HSE06-D3(BJ) single point in our DFT code, with a search for lower electronic states (111 atoms): 21 s on one H200.", "ωB97M-V single point in our DFT code, with a search for lower electronic states (111 atoms): 51 s on one H200.", "rev-vdW-DF2 single points on 3 structures in our DFT code, with a search for lower electronic states (111 atoms): 270 s on 16 vCPUs (AMD EPYC).", "RPBE single points on 3 structures in our DFT code, with a search for lower electronic states (111 atoms): 239 s on 16 vCPUs (AMD EPYC).", "HSE06-D3(BJ) single points on 3 structures in our DFT code, with a search for lower electronic states (111 atoms): 70 s on one H200.", "ωB97M-V single points on 3 structures in our DFT code, with a search for lower electronic states (111 atoms): 149 s on one H200.", "r²SCAN+rVV10 force constants by finite differences in our DFT code, 4 runs (100 to 111 atoms): 583 to 1,682 s each on 16 vCPUs (AMD EPYC).", "r²SCAN+rVV10 force constants by finite differences in our DFT code (11 atoms): 441 s on 8 vCPUs (Intel Xeon)."]}